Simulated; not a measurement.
{"formula": "VCoNi2", "space_group": "I-4m2", "property": "Bader charges", "method": {"name": "r²SCAN, with Bader's analysis of the density", "program": "our DFT code", "known_error": "In our tests on over 100 crystals, our DFT code's and VASP's mean charges of an element differed by 0.01 e in the median, and by about 0.3 e at most, in perchlorates, where our DFT code's match a calculation with all the electrons."}, "notes": ["A Bader charge is not an oxidation state: in a salt it's usually smaller, and in an alloy it also counts how the atoms share the space.", "Our own script averages the atoms' charges, and gives any maximum of the density on a bond between two like atoms of a non-metal or metalloid to those atoms.", "Electrons between the atoms, as in an electride, count as an atom's unless the density has a maximum there.", "The remaining notes are on the crystal's structure and ground state.", "r²SCAN puts the magnetic metals Cr, Fe and Co too low in energy beside many of their compounds, so one that has been made can seem unstable, most of all where that element is among its competing phases.", "r²SCAN can give a metal moments that are too large, or that the real one lacks, and can choose the wrong order."], "structure": {"cell": {"a": 3.55, "c": 6.985}, "sites": [["V", "2a", 0, 0, 0], ["Co", "2c", 0, 0.5, 0.25], ["Ni", "2b", 0, 0, 0.5], ["Ni", "2d", 0, 0.5, 0.75]], "relaxed_in": "r²SCAN", "starting_structure": "a calculated one from the Alexandria database"}, "values": {"mean_charges_e": {"V": 1.12, "Co": -0.25, "Ni": -0.43}, "mean_basin_volumes_Å3": {"V": 9.2, "Co": 11.5, "Ni": 11.6}}, "ground_state": {"method": "r²SCAN", "program": "our DFT code", "energy_above_hull_meV_per_atom": 38, "magnetic_order": "ferrimagnetic"}, "notes_on_the_results": {"notes": ["The remaining notes are on the crystal's structure and ground state.", "Another structure of this formula, one built by analogy with a form of TaCoNi₂, in space group Amm2, lies 14 meV per atom below the crystal."]}, "run_times": {"this_property": ["Our DFT code, r²SCAN single point with Bader charges (4 atoms, 4,800 k-points, spin-polarised): 3.3 min on 4 vCPUs (Intel Xeon)."]}}